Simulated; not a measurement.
{"formula": "Cr2O3", "space_group": "R-3c", "property": "the gap in a hybrid made for molecules, with unscreened exchange at long range", "method": {"name": "a long-range corrected hybrid, starting from the crystal as relaxed in r²SCAN+U (U = 1 eV on Cr)", "program": "dft", "settings": {"hybrid": "LC-wPBE"}, "run_in": "LC-ωPBE", "as_run": ["The DFT code calculated the crystal as relaxed in r²SCAN+U, with no atom moved and in its magnetic order, in LC-ωPBE, which has no exact exchange at short range and 100% at long range, on PBE."], "in_general": "CAM-B3LYP (Yanai et al., 2004) and LC-ωPBE (Vydrov and Scuseria, 2006) lack a crystal's screening. Spin–orbit coupling and zero-point motion are left out. Allowing for those, in our tests CAM-B3LYP's gaps were 1 to 3 eV too wide in semiconductors and main-group oxides, and LC-ωPBE's 4 to 5, reaching 5 and 7 with partly filled d shells. CAM-B3LYP was within about 1 eV in alkali halides and alkaline-earth fluorides. The DFT code gives the levels and the moments. Our own scripts find the band edges, taking levels between the k-mesh's points from a like hybrid of shorter range."}, "notes": ["The DFT code calculated the crystal as relaxed in r²SCAN+U, with no atom moved and in its magnetic order, in LC-ωPBE, which has no exact exchange at short range and 100% at long range, on PBE."], "values": {"band_gap_by_LC-ωPBE_in_eV": 10.18}, "structure": {"cell": {"a": 4.966, "c": 13.635}, "sites": [["Cr", "12c", 0, 0, 0.1525], ["O", "18e", 0.3057, 0, 0.25]], "relaxed_in": "r²SCAN+U (U = 1 eV on Cr)", "starting_structure": "a measured one from the Crystallography Open Database"}, "notes_on_the_results": {"notes": ["Band gap (LC-ωPBE): 10.18 eV, indirect, from a point near k = (0.25, 0, 0.25) to a point near k = (0, 0.37, 0.67). The least direct gap is 10.21 eV, at the zone-boundary point k = (0, 0.5, 1). r²SCAN+U's own gap is 3.03 eV, from a point near k = (0.2, 0.2, 0) to a point near k = (0, 0.37, 0.67), and its least direct gap is 3.10 eV. Here k is in the reciprocal axes of the conventional cell.", "Moments in LC-ωPBE: Cr 2.42 (2.40 before) μB, with a net moment of 0.00 μB per formula unit."]}, "run_times": {"this_calculation": ["LC-ωPBE single point (10 atoms, 4×4×4 k-mesh, spin-polarised): 22 s on 16 vCPUs (Intel Xeon).", "The DFT code, double-range-separated hybrid single point with band energies (10 atoms, 4×4×4 k-mesh, bands at 3 k-points, spin-polarised): 2.1 min on 16 vCPUs (Intel Xeon).", "Together these used 39 vCPU-minutes."]}}